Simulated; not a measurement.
{"series": "A molecule breaks one of its bonds on a bare surface (the surface: a free monolayer of WS₂)", "what_changes": "the etchant", "about": "These values are gathered from the members' own records, and the series may have further members that aren't given here. A pair of members is compared in the methods that have both. The methods disagree on it if two put it in opposite orders, each by more than any stated margin, and it's otherwise too close to tell if one is within that margin. Signs are counted likewise. A percentage is null where the mean size is within the margin. Agreement between methods doesn't show that they're right.", "quantities": [{"quantity": "the barrier from the lowest earlier minimum on the surface to the saddle, in eV", "methods_and_checks": ["Plane-wave PAW DFT on slabs in the DFT code, with no zero-point terms. A learned potential proposed the structures, r²SCAN+rVV10 converged them, and any other method is a single point on those. This sort of step hasn't been checked against measurements. Where 17 saddles from the same search were set against experiments, mostly for small molecules on silicon and metals, r²SCAN+rVV10's energy from the gas was off by 0.38 eV on average (70% of their mean size), and too low in 16. RPBE has no dispersion term, so can put a state that dispersion binds, as it does a large adsorbed molecule, far too high. The methods' agreement is therefore also counted without it."], "members": [{"member": "Cl₂", "r²SCAN+rVV10": 1.46, "HSE06-D3(BJ)": 1.65, "rev-vdW-DF2": 1.35, "RPBE": 1.76}, {"member": "O₃", "note": "Its own record lists a doubt.", "r²SCAN+rVV10": 0.68, "HSE06-D3(BJ)": 0.97, "rev-vdW-DF2": 0.64, "RPBE": 0.76}], "agreement": {"margin": 0.03, "all methods but RPBE": {"on_each_member's_sign": {"agree": 2, "disagree": 0}, "on_each_pair's_order": {"agree": 1, "disagree": 0}}, "all methods": {"on_each_member's_sign": {"agree": 2, "disagree": 0}, "on_each_pair's_order": {"agree": 1, "disagree": 0}}, "HSE06-D3(BJ) against r²SCAN+rVV10": {"on_each_member's_sign": {"agree": 2, "disagree": 0}, "on_each_pair's_order": {"agree": 1, "disagree": 0}, "mean_difference": 0.24, "mean_absolute_difference_as_percent_of_the_mean_size": 22.4, "mean_absolute_difference_in_changes_between_members_as_percent_of_their_mean_size": 12.8}, "rev-vdW-DF2 against r²SCAN+rVV10": {"on_each_member's_sign": {"agree": 2, "disagree": 0}, "on_each_pair's_order": {"agree": 1, "disagree": 0}, "mean_difference": -0.075, "mean_absolute_difference_as_percent_of_the_mean_size": 7.0, "mean_absolute_difference_in_changes_between_members_as_percent_of_their_mean_size": 9.0}, "RPBE against r²SCAN+rVV10": {"on_each_member's_sign": {"agree": 2, "disagree": 0}, "on_each_pair's_order": {"agree": 1, "disagree": 0}, "mean_difference": 0.19, "mean_absolute_difference_as_percent_of_the_mean_size": 17.8, "mean_absolute_difference_in_changes_between_members_as_percent_of_their_mean_size": 28.2}}}, {"quantity": "the largest rise on the whole way from the reactants to the products, any desorption included, in eV", "methods_and_checks": ["Plane-wave PAW DFT on slabs in the DFT code, with no zero-point terms. A learned potential proposed the structures, r²SCAN+rVV10 converged them, and any other method is a single point on those. This sort of step hasn't been checked against measurements. Where 17 saddles from the same search were set against experiments, mostly for small molecules on silicon and metals, r²SCAN+rVV10's energy from the gas was off by 0.38 eV on average (70% of their mean size), and too low in 16. RPBE has no dispersion term, so can put a state that dispersion binds, as it does a large adsorbed molecule, far too high. The methods' agreement is therefore also counted without it."], "members": [{"member": "Cl₂", "r²SCAN+rVV10": 1.46, "HSE06-D3(BJ)": 1.65, "rev-vdW-DF2": 1.35, "RPBE": 1.8}, {"member": "O₃", "note": "Its own record lists a doubt.", "r²SCAN+rVV10": 0.68, "HSE06-D3(BJ)": 0.97, "rev-vdW-DF2": 0.64, "RPBE": 0.86}], "agreement": {"margin": 0.03, "all methods but RPBE": {"on_each_member's_sign": {"agree": 2, "disagree": 0}, "on_each_pair's_order": {"agree": 1, "disagree": 0}}, "all methods": {"on_each_member's_sign": {"agree": 2, "disagree": 0}, "on_each_pair's_order": {"agree": 1, "disagree": 0}}, "HSE06-D3(BJ) against r²SCAN+rVV10": {"on_each_member's_sign": {"agree": 2, "disagree": 0}, "on_each_pair's_order": {"agree": 1, "disagree": 0}, "mean_difference": 0.24, "mean_absolute_difference_as_percent_of_the_mean_size": 22.4, "mean_absolute_difference_in_changes_between_members_as_percent_of_their_mean_size": 12.8}, "rev-vdW-DF2 against r²SCAN+rVV10": {"on_each_member's_sign": {"agree": 2, "disagree": 0}, "on_each_pair's_order": {"agree": 1, "disagree": 0}, "mean_difference": -0.075, "mean_absolute_difference_as_percent_of_the_mean_size": 7.0, "mean_absolute_difference_in_changes_between_members_as_percent_of_their_mean_size": 9.0}, "RPBE against r²SCAN+rVV10": {"on_each_member's_sign": {"agree": 2, "disagree": 0}, "on_each_pair's_order": {"agree": 1, "disagree": 0}, "mean_difference": 0.26, "mean_absolute_difference_as_percent_of_the_mean_size": 24.3, "mean_absolute_difference_in_changes_between_members_as_percent_of_their_mean_size": 20.5}}}, {"quantity": "the saddle's energy from the gas, in eV", "methods_and_checks": ["Plane-wave PAW DFT on slabs in the DFT code, with no zero-point terms. A learned potential proposed the structures, r²SCAN+rVV10 converged them, and any other method is a single point on those. This sort of step hasn't been checked against measurements. Where 17 saddles from the same search were set against experiments, mostly for small molecules on silicon and metals, r²SCAN+rVV10's energy from the gas was off by 0.38 eV on average (70% of their mean size), and too low in 16. RPBE has no dispersion term, so can put a state that dispersion binds, as it does a large adsorbed molecule, far too high. The methods' agreement is therefore also counted without it."], "members": [{"member": "Cl₂", "r²SCAN+rVV10": 1.21, "HSE06-D3(BJ)": 1.33, "rev-vdW-DF2": 1.09, "RPBE": 1.8}, {"member": "O₃", "note": "Its own record lists a doubt.", "r²SCAN+rVV10": 0.41, "HSE06-D3(BJ)": 0.79, "rev-vdW-DF2": 0.38, "RPBE": 0.86}], "agreement": {"margin": 0.03, "all methods but RPBE": {"on_each_member's_sign": {"agree": 2, "disagree": 0}, "on_each_pair's_order": {"agree": 1, "disagree": 0}}, "all methods": {"on_each_member's_sign": {"agree": 2, "disagree": 0}, "on_each_pair's_order": {"agree": 1, "disagree": 0}}, "HSE06-D3(BJ) against r²SCAN+rVV10": {"on_each_member's_sign": {"agree": 2, "disagree": 0}, "on_each_pair's_order": {"agree": 1, "disagree": 0}, "mean_difference": 0.25, "mean_absolute_difference_as_percent_of_the_mean_size": 30.9, "mean_absolute_difference_in_changes_between_members_as_percent_of_their_mean_size": 32.5}, "rev-vdW-DF2 against r²SCAN+rVV10": {"on_each_member's_sign": {"agree": 2, "disagree": 0}, "on_each_pair's_order": {"agree": 1, "disagree": 0}, "mean_difference": -0.075, "mean_absolute_difference_as_percent_of_the_mean_size": 9.3, "mean_absolute_difference_in_changes_between_members_as_percent_of_their_mean_size": 11.2}, "RPBE against r²SCAN+rVV10": {"on_each_member's_sign": {"agree": 2, "disagree": 0}, "on_each_pair's_order": {"agree": 1, "disagree": 0}, "mean_difference": 0.52, "mean_absolute_difference_as_percent_of_the_mean_size": 64.2, "mean_absolute_difference_in_changes_between_members_as_percent_of_their_mean_size": 17.5}}}, {"quantity": "the adsorption energy, in eV", "methods_and_checks": ["Plane-wave PAW DFT on slabs in the DFT code, with no zero-point terms. A learned potential proposed the structures, r²SCAN+rVV10 converged them, and any other method is a single point on those. This sort of step hasn't been checked against measurements. Where 17 saddles from the same search were set against experiments, mostly for small molecules on silicon and metals, r²SCAN+rVV10's energy from the gas was off by 0.38 eV on average (70% of their mean size), and too low in 16. RPBE has no dispersion term, so can put a state that dispersion binds, as it does a large adsorbed molecule, far too high. The methods' agreement is therefore also counted without it."], "members": [{"member": "Cl₂", "r²SCAN+rVV10": -0.25, "HSE06-D3(BJ)": -0.31, "rev-vdW-DF2": -0.26, "RPBE": 0.05}, {"member": "O₃", "note": "Its own record lists a doubt.", "r²SCAN+rVV10": -0.27, "HSE06-D3(BJ)": -0.18, "rev-vdW-DF2": -0.25, "RPBE": 0.1}], "agreement": {"margin": 0.03, "all methods but RPBE": {"on_each_member's_sign": {"agree": 2, "disagree": 0}, "on_each_pair's_order": {"agree": 0, "disagree": 0, "too_close_to_tell": 1}}, "all methods": {"on_each_member's_sign": {"agree": 0, "disagree": 2}, "on_each_pair's_order": {"agree": 0, "disagree": 0, "too_close_to_tell": 1}}, "HSE06-D3(BJ) against r²SCAN+rVV10": {"on_each_member's_sign": {"agree": 2, "disagree": 0}, "on_each_pair's_order": {"agree": 0, "disagree": 0, "too_close_to_tell": 1}, "mean_difference": 0.015, "mean_absolute_difference_as_percent_of_the_mean_size": 28.8, "mean_absolute_difference_in_changes_between_members_as_percent_of_their_mean_size": null}, "rev-vdW-DF2 against r²SCAN+rVV10": {"on_each_member's_sign": {"agree": 2, "disagree": 0}, "on_each_pair's_order": {"agree": 0, "disagree": 0, "too_close_to_tell": 1}, "mean_difference": 0.005, "mean_absolute_difference_as_percent_of_the_mean_size": 5.8, "mean_absolute_difference_in_changes_between_members_as_percent_of_their_mean_size": null}, "RPBE against r²SCAN+rVV10": {"on_each_member's_sign": {"agree": 0, "disagree": 2}, "on_each_pair's_order": {"agree": 0, "disagree": 0, "too_close_to_tell": 1}, "mean_difference": 0.335, "mean_absolute_difference_as_percent_of_the_mean_size": 128.8, "mean_absolute_difference_in_changes_between_members_as_percent_of_their_mean_size": null}}}, {"quantity": "the reaction energy, in eV", "methods_and_checks": ["Plane-wave PAW DFT on slabs in the DFT code, with no zero-point terms. A learned potential proposed the structures, r²SCAN+rVV10 converged them, and any other method is a single point on those. This sort of step hasn't been checked against measurements. Where 17 saddles from the same search were set against experiments, mostly for small molecules on silicon and metals, r²SCAN+rVV10's energy from the gas was off by 0.38 eV on average (70% of their mean size), and too low in 16. RPBE has no dispersion term, so can put a state that dispersion binds, as it does a large adsorbed molecule, far too high. The methods' agreement is therefore also counted without it. A member's note names its product. In a plain one just one of the gas's bonds has parted, no halogen has taken the site of one of the surface's anions, and no two of those have bonded. A product that has reacted further can lie far lower, and so doesn't compare with plain ones."], "members": [{"member": "Cl₂", "note": "Its path ends as Cl (held as an anion, with a Bader charge of -0.6, near the surface but with no covalent bond to it) + Cl (on 1 S). It's to the lowest product found, which is at another bond or site than the path. The path's own is +1.14 eV in r²SCAN+rVV10. The lowest product found is 2 Cl (each on 1 S).", "r²SCAN+rVV10": 1.02, "HSE06-D3(BJ)": 1.11, "rev-vdW-DF2": 0.93, "RPBE": 1.55}, {"member": "O₃", "note": "Its own record lists a doubt. Its path ends as O (on 1 S) + O₂ (near the surface, with no covalent bond to it).", "r²SCAN+rVV10": -2.34, "HSE06-D3(BJ)": -2.36, "rev-vdW-DF2": -1.81, "RPBE": -1.54}], "agreement": {"margin": 0.03, "all methods but RPBE": {"on_each_member's_sign": {"agree": 2, "disagree": 0}, "on_each_pair's_order": {"agree": 1, "disagree": 0}}, "all methods": {"on_each_member's_sign": {"agree": 2, "disagree": 0}, "on_each_pair's_order": {"agree": 1, "disagree": 0}}, "HSE06-D3(BJ) against r²SCAN+rVV10": {"on_each_member's_sign": {"agree": 2, "disagree": 0}, "on_each_pair's_order": {"agree": 1, "disagree": 0}, "mean_difference": 0.035, "mean_absolute_difference_as_percent_of_the_mean_size": 3.3, "mean_absolute_difference_in_changes_between_members_as_percent_of_their_mean_size": 3.3}, "rev-vdW-DF2 against r²SCAN+rVV10": {"on_each_member's_sign": {"agree": 2, "disagree": 0}, "on_each_pair's_order": {"agree": 1, "disagree": 0}, "mean_difference": 0.22, "mean_absolute_difference_as_percent_of_the_mean_size": 18.5, "mean_absolute_difference_in_changes_between_members_as_percent_of_their_mean_size": 18.5}, "RPBE against r²SCAN+rVV10": {"on_each_member's_sign": {"agree": 2, "disagree": 0}, "on_each_pair's_order": {"agree": 1, "disagree": 0}, "mean_difference": 0.665, "mean_absolute_difference_as_percent_of_the_mean_size": 39.6, "mean_absolute_difference_in_changes_between_members_as_percent_of_their_mean_size": 8.0}}}]}